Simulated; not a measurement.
{"material": "amorphous Al₂O₃ on monolayer MoS₂", "family": "amorphous insulators on monolayer channels", "design": {"channel": "MoS2", "host": "Al", "guest": "Al", "share": 0.4, "nitrogen": 0}, "what": "one periodic stack of amorphous Al₂O₃ and monolayer MoS₂, with two interfaces", "formula": "Al54Mo12H8O85S24", "method": "A stack is periodic, with one perfect trigonal prismatic sheet of 12 formula units between the two faces of a film of the insulator. The film was melted and quenched alone by the learned potential PET-MAD, with every mass set to 25 u, and four hydrogens on each face, which extra anions balance (two H₂O in an oxide). Restraints kept it within 21 Å, the anions apart, and each hydrogen on an anion near its face. That potential, with D3's dispersion, laid the sheet on the film and set the stack's height. Then r²SCAN+rVV10 relaxed its atoms for up to about eight steps at Γ, and r²SCAN at one other k-point lined up the sheet and the film's middle by the potentials at their atoms. The insulator's edges are medians over 6 cells of the glass alone, which PET-MAD quenched and r²SCAN relaxed. They are from PBE0 with 1/ε∞ of exact exchange, in one snapshot of PET-MAD's zero-point and 300 K vibrations. The sheet is cut from the 2H crystal, as r²SCAN+rVV10 relaxes that. Its edges are the free sheet's in HSE06, each moved as spin–orbit coupling moves r²SCAN's. The code is our DFT code, but for the crystal, the spin–orbit shifts and the glass's ε∞, which are VASP's.", "check_against_measurements": {"summary": "This method failed its check, against 20 barriers for holes by photoemission on MoS₂ and WS₂ of one or more layers. A change of insulator was 1.31 eV off (root mean square), where 0.5 was allowed and predicting no change gives 1.28. The values were 1.0 eV off, and the worst, one each of TiO₂ and ZnO, 2.5 eV. Three changes of channel on silica were 0.95 eV off, against 0.57. Six conduction edges by internal photoemission were from 0.4 eV too low to 1.4 eV too high. These figures are from before hydrogen was tethered to the anions in the melt. The channel's gap, which the barrier for electrons subtracts, is unchecked, as are the density, the permittivity and the bonds.", "properties": {}}, "caveats": ["The barriers rest on the dipoles of the film's faces, which the potential and the assumed amount of hydrogen set, and the standard errors leave that out. The potential feels no long-range field, and nothing keeps a film unpolarised. So a stack's barriers are for the film's middle, between faces whose own can differ by 2 eV. An insulator that is grown on a sheet may meet it quite differently, and its screening of the sheet's gap isn't included.", "A stack has a gap if r²SCAN gives it over 0.3 eV at its one k-point. The others are averaged in, and the mean is unsound if they are the majority.", "By our own rule, a cell is partly crystallised if its cations' strongest Bragg peak is over half a perfect crystal's. Glassy ones have 0.15 to 0.4 of it, and some lie between.", "The hybrid's gaps of these glasses can miss those of real films by about 2 eV either way. Silica's is 9.9 eV against a measured 8.9 (Afanas'ev and Stesmans, 2000).", "The quick quench leaves defects in some films, such as molecules of water, or silicon with under four anions."], "against_photoemission": "In this design's mean, the insulator's conduction edge over the channel's valence edge is 0.23 eV above one group's measured value, and the barrier for holes is 0.39 eV below one group's measured value. In this design's estimate for four sheets, against channels of more than one layer, the barrier for holes is 0.30 eV above the median of 2 series of measurements (whose values span 0.0 eV).", "this_stack": {"electron_barrier_ev": 1.956, "hole_barrier_ev": 3.205, "r2scan_gap_at_one_k_point_ev": 2.136}, "mean_of_all_stacks": {"electron_barrier_ev": 2.238, "hole_barrier_ev": 2.924, "percent_with_a_gap": 100.0}, "partly_crystallised": false, "strongest_bragg_peak_of_the_cations": 0.198, "closest_pair_across_without_hydrogen": {"atoms": "S–O", "angstrom": 2.98}, "hydrogens_on_no_anion": 0, "quench_ps": 14.7, "structure_from_learned_potential": {"lattice_angstrom": [[11.0, 0.0, 0.0], [-5.5, 9.526, 0.0], [0.0, 0.0, 25.596]], "sites_fractional": [["Mo", 0.1652, 0.6708, 0.0568], ["S", 0.8314, 0.336, 0.9959], ["S", 0.8308, 0.338, 0.1167], ["Mo", 0.3309, 0.0027, 0.0561], ["S", 0.9997, 0.6711, 0.9953], ["S", 0.9965, 0.6703, 0.1166], ["Mo", 0.165, 0.17, 0.0561], ["S", 0.8322, 0.8383, 0.9949], ["S", 0.831, 0.836, 0.1164], ["Mo", 0.3319, 0.5039, 0.0565], ["S", 0.9986, 0.1706, 0.9958], ["S", 0.9988, 0.1703, 0.1171], ["Mo", 0.4964, 0.8355, 0.0568], ["S", 0.1665, 0.5053, 0.9968], ["S", 0.1653, 0.504, 0.1175], ["Mo", 0.4967, 0.3361, 0.055], ["S", 0.1652, 0.0037, 0.9954], ["S", 0.1645, 0.0034, 0.1167], ["Mo", 0.6638, 0.6707, 0.0551], ["S", 0.3297, 0.3372, 0.995], ["S", 0.332, 0.3366, 0.1166], ["Mo", 0.8317, 0.0034, 0.0563], ["S", 0.496, 0.6706, 0.9953], ["S", 0.4986, 0.6699, 0.1171], ["Mo", 0.6637, 0.1693, 0.0564], ["S", 0.3311, 0.836, 0.9958], ["S", 0.3311, 0.8376, 0.1175], ["Mo", 0.8313, 0.5041, 0.0553], ["S", 0.4975, 0.1683, 0.9951], ["S", 0.4973, 0.1711, 0.1165], ["Mo", 0.9984, 0.8371, 0.0558], ["S", 0.6642, 0.5038, 0.9941], ["S", 0.6633, 0.5036, 0.1147], ["Mo", 0.999, 0.3372, 0.0566], ["S", 0.6627, 0.001, 0.9964], ["S", 0.6646, 0.0035, 0.1172], ["Al", 0.4906, 0.0483, 0.7982], ["Al", 0.5142, 0.9528, 0.6747], ["Al", 0.9577, 0.9906, 0.3985], ["O", 0.9832, 0.1637, 0.4237], ["Al", 0.7302, 0.083, 0.3809], ["Al", 0.1018, 0.7266, 0.5341], ["Al", 0.5914, 0.4268, 0.5435], ["Al", 0.051, 0.3179, 0.3824], ["O", 0.5372, 0.0054, 0.608], ["O", 0.5406, 0.0552, 0.4989], ["O", 0.4639, 0.4764, 0.7762], ["O", 0.5627, 0.0801, 0.2756], ["Al", 0.1497, 0.4933, 0.5611], ["Al", 0.0573, 0.7651, 0.7041], ["Al", 0.2179, 0.604, 0.6647], ["O", 0.8144, 0.6494, 0.3176], ["O", 0.1762, 0.9363, 0.7285], ["O", 0.7952, 0.1409, 0.8915], ["O", 0.2878, 0.236, 0.4201], ["Al", 0.3189, 0.182, 0.592], ["O", 0.7744, 0.7838, 0.4991], ["Al", 0.3265, 0.5978, 0.4412], ["O", 0.5606, 0.6551, 0.6543], ["O", 0.7572, 0.7576, 0.7285], ["O", 0.139, 0.6598, 0.7111], ["O", 0.3447, 0.7782, 0.4458], ["O", 0.7546, 0.314, 0.6875], ["O", 0.6904, 0.4103, 0.7679], ["O", 0.7436, 0.6651, 0.8159], ["O", 0.4867, 0.918, 0.8348], ["O", 0.6759, 0.3529, 0.3194], ["Al", 0.1751, 0.928, 0.8007], ["Al", 0.338, 0.0713, 0.7032], ["O", 0.0032, 0.504, 0.3084], ["O", 0.0133, 0.8198, 0.5498], ["Al", 0.7335, 0.8668, 0.5505], ["O", 0.508, 0.2479, 0.5675], ["O", 0.2682, 0.7905, 0.5552], ["O", 0.3097, 0.5919, 0.5991], ["Al", 0.8769, 0.3287, 0.639], ["Al", 0.735, 0.6645, 0.6392], ["O", 0.733, 0.9217, 0.8134], ["O", 0.0539, 0.4717, 0.6297], ["O", 0.3073, 0.0073, 0.4421], ["O", 0.3544, 0.3649, 0.6007], ["Al", 0.6831, 0.7134, 0.4388], ["Al", 0.0838, 0.6197, 0.7802], ["O", 0.4818, 0.7213, 0.7595], ["O", 0.6662, 0.1812, 0.8117], ["O", 0.0663, 0.751, 0.4678], ["O", 0.383, 0.498, 0.4033], ["O", 0.8057, 0.8444, 0.6082], ["Al", 0.6673, 0.5072, 0.2925], ["Al", 0.858, 0.3973, 0.5235], ["O", 0.7747, 0.2855, 0.5786], ["O", 0.0255, 0.5409, 0.5364], ["O", 0.0857, 0.0733, 0.6084], ["O", 0.0247, 0.3858, 0.8941], ["O", 0.8696, 0.7885, 0.4112], ["Al", 0.5665, 0.5549, 0.8348], ["Al", 0.7644, 0.597, 0.7533], ["O", 0.4832, 0.4619, 0.3096], ["O", 0.5098, 0.6587, 0.8624], ["O", 0.1231, 0.7444, 0.3684], ["Al", 0.4955, 0.1133, 0.4408], ["O", 0.5574, 0.8322, 0.5425], ["O", 0.3126, 0.6243, 0.3198], ["Al", 0.3457, 0.5369, 0.7612], ["O", 0.226, 0.2438, 0.7794], ["O", 0.8613, 0.2897, 0.4768], ["O", 0.8611, 0.5094, 0.3964], ["O", 0.9819, 0.1985, 0.824], ["O", 0.2022, 0.5228, 0.7964], ["O", 0.9561, 0.7581, 0.6513], ["O", 0.7962, 0.9685, 0.3581], ["O", 0.537, 0.7334, 0.4447], ["O", 0.5467, 0.2898, 0.4332], ["Al", 0.951, 0.8211, 0.484], ["Al", 0.0562, 0.3832, 0.8275], ["O", 0.1684, 0.7737, 0.8164], ["Al", 0.7135, 0.4431, 0.4354], ["O", 0.4687, 0.0269, 0.7256], ["O", 0.1048, 0.312, 0.558], ["Al", 0.5885, 0.1431, 0.5636], ["O", 0.0258, 0.9503, 0.8147], ["Al", 0.8494, 0.4023, 0.3399], ["Al", 0.3948, 0.5163, 0.6376], ["Al", 0.8423, 0.8531, 0.7885], ["O", 0.3846, 0.1966, 0.3244], ["Al", 0.6066, 0.7629, 0.7101], ["O", 0.4602, 0.4285, 0.5021], ["O", 0.6995, 0.5328, 0.6861], ["Al", 0.9298, 0.6867, 0.3679], ["O", 0.4957, 0.3688, 0.8511], ["Al", 0.4518, 0.398, 0.4329], ["O", 0.5712, 0.0944, 0.381], ["O", 0.6576, 0.4914, 0.226], ["Al", 0.8667, 0.1378, 0.4778], ["O", 0.663, 0.9385, 0.6912], ["Al", 0.0581, 0.117, 0.7876], ["Al", 0.7866, 0.1057, 0.8181], ["O", 0.1843, 0.3142, 0.3387], ["O", 0.8646, 0.2554, 0.3612], ["Al", 0.3979, 0.2847, 0.7871], ["Al", 0.5331, 0.8792, 0.4752], ["Al", 0.1549, 0.6039, 0.343], ["Al", 0.8397, 0.0759, 0.7029], ["Al", 0.4135, 0.8076, 0.5872], ["O", 0.2553, 0.1822, 0.5265], ["O", 0.3164, 0.0657, 0.6369], ["Al", 0.2223, 0.1014, 0.4658], ["O", 0.3777, 0.7854, 0.657], ["Al", 0.216, 0.8221, 0.4275], ["O", 0.825, 0.179, 0.75], ["O", 0.444, 0.2547, 0.7186], ["Al", 0.532, 0.1752, 0.3217], ["Al", 0.7846, 0.3154, 0.7653], ["Al", 0.991, 0.1537, 0.5895], ["O", 0.2927, 0.5052, 0.6939], ["O", 0.9387, 0.0197, 0.7371], ["O", 0.7416, 0.4532, 0.503], ["O", 0.8589, 0.055, 0.5394], ["O", 0.9034, 0.1785, 0.6442], ["O", 0.0823, 0.0197, 0.3532], ["O", 0.3523, 0.0903, 0.8058], ["O", 0.6332, 0.5421, 0.4217], ["Al", 0.2883, 0.3659, 0.532], ["Al", 0.6239, 0.36, 0.7031], ["Al", 0.3426, 0.49, 0.3361], ["Al", 0.542, 0.8013, 0.8247], ["O", 0.7097, 0.0073, 0.4455], ["O", 0.9466, 0.6706, 0.7553], ["O", 0.1452, 0.5006, 0.4019], ["O", 0.2641, 0.5063, 0.5027], ["Al", 0.9883, 0.8913, 0.6076], ["O", 0.9482, 0.4387, 0.7941], ["O", 0.6772, 0.564, 0.5837], ["O", 0.0426, 0.9934, 0.4619], ["Al", 0.2321, 0.1798, 0.3528], ["H", 0.7453, 0.5175, 0.2093], ["H", 0.4414, 0.3553, 0.3097], ["H", 0.8059, 0.9502, 0.322], ["H", 0.4945, 0.986, 0.2659], ["H", 0.5285, 0.3254, 0.8755], ["H", 0.7131, 0.1382, 0.9061], ["H", 0.0391, 0.4697, 0.911], ["H", 0.88, 0.2361, 0.8997]]}, "structure_after_r2scan": {"lattice_angstrom": [[11.0, 0.0, 0.0], [-5.5, 9.526, 0.0], [0.0, 0.0, 25.596]], "sites_fractional": [["Mo", 0.1314, 0.7341, 0.0628], ["S", 0.7987, 0.4003, 0.0015], ["S", 0.7986, 0.401, 0.1233], ["Mo", 0.2986, 0.0672, 0.0626], ["S", 0.9651, 0.7344, 0.0016], ["S", 0.9641, 0.7333, 0.1237], ["Mo", 0.1322, 0.2338, 0.0631], ["S", 0.7992, 0.9017, 0.0015], ["S", 0.7975, 0.8993, 0.1236], ["Mo", 0.2986, 0.5672, 0.0624], ["S", 0.9653, 0.2329, 0.0028], ["S", 0.9654, 0.2339, 0.1242], ["Mo", 0.464, 0.8997, 0.0625], ["S", 0.1316, 0.5676, 0.002], ["S", 0.1323, 0.5675, 0.1237], ["Mo", 0.4653, 0.4011, 0.0622], ["S", 0.1318, 0.0674, 0.0018], ["S", 0.132, 0.0667, 0.1238], ["Mo", 0.6314, 0.7342, 0.0618], ["S", 0.2977, 0.3999, 0.0014], ["S", 0.2995, 0.4012, 0.1237], ["Mo", 0.7985, 0.067, 0.0632], ["S", 0.4642, 0.7339, 0.001], ["S", 0.4652, 0.7336, 0.1233], ["Mo", 0.6314, 0.2342, 0.0627], ["S", 0.2977, 0.9002, 0.0015], ["S", 0.2981, 0.9004, 0.1238], ["Mo", 0.7978, 0.5676, 0.0622], ["S", 0.4651, 0.2339, 0.0014], ["S", 0.4651, 0.2347, 0.1236], ["Mo", 0.9649, 0.9004, 0.0627], ["S", 0.6316, 0.5674, 0.0007], ["S", 0.6311, 0.5687, 0.1227], ["Mo", 0.9654, 0.4004, 0.0629], ["S", 0.6314, 0.067, 0.0021], ["S", 0.6306, 0.0668, 0.1237], ["Al", 0.4986, 0.034, 0.7973], ["Al", 0.5214, 0.938, 0.6734], ["Al", 0.966, 0.974, 0.3967], ["O", 0.9914, 0.1473, 0.4221], ["Al", 0.7385, 0.0665, 0.3791], ["Al", 0.1099, 0.7109, 0.5324], ["Al", 0.5993, 0.4103, 0.5416], ["Al", 0.0597, 0.301, 0.3807], ["O", 0.545, 0.99, 0.6064], ["O", 0.5483, 0.0392, 0.4969], ["O", 0.4722, 0.4621, 0.7748], ["O", 0.5732, 0.0615, 0.2761], ["Al", 0.1578, 0.4779, 0.5594], ["Al", 0.0653, 0.7501, 0.7029], ["Al", 0.2248, 0.5884, 0.6633], ["O", 0.8226, 0.6321, 0.3144], ["O", 0.1842, 0.9214, 0.7275], ["O", 0.8018, 0.119, 0.8915], ["O", 0.2962, 0.22, 0.4181], ["Al", 0.325, 0.166, 0.5907], ["O", 0.7831, 0.7693, 0.4973], ["Al", 0.3359, 0.582, 0.4393], ["O", 0.5682, 0.6406, 0.6528], ["O", 0.7653, 0.7438, 0.7276], ["O", 0.1466, 0.6442, 0.71], ["O", 0.3529, 0.762, 0.4434], ["O", 0.7618, 0.2992, 0.6855], ["O", 0.6992, 0.396, 0.7663], ["O", 0.7506, 0.65, 0.8149], ["O", 0.4929, 0.9023, 0.8333], ["O", 0.6847, 0.3372, 0.32], ["Al", 0.1825, 0.9131, 0.7996], ["Al", 0.346, 0.0574, 0.7023], ["O", 0.011, 0.4875, 0.3064], ["O", 0.0212, 0.8038, 0.5482], ["Al", 0.7415, 0.8511, 0.549], ["O", 0.5157, 0.2319, 0.5656], ["O", 0.277, 0.7749, 0.553], ["O", 0.3169, 0.576, 0.5978], ["Al", 0.884, 0.3134, 0.6372], ["Al", 0.7412, 0.6478, 0.6371], ["O", 0.7399, 0.9071, 0.8121], ["O", 0.061, 0.4563, 0.6281], ["O", 0.315, 0.9913, 0.4397], ["O", 0.3614, 0.3493, 0.5991], ["Al", 0.6911, 0.6967, 0.4374], ["Al", 0.091, 0.6048, 0.7792], ["O", 0.4899, 0.7065, 0.758], ["O", 0.6744, 0.1666, 0.811], ["O", 0.0751, 0.7356, 0.4661], ["O", 0.3914, 0.4819, 0.4012], ["O", 0.8133, 0.8276, 0.6066], ["Al", 0.6753, 0.4875, 0.2906], ["Al", 0.8661, 0.3815, 0.5214], ["O", 0.7825, 0.2693, 0.5764], ["O", 0.0337, 0.5252, 0.5343], ["O", 0.0934, 0.0577, 0.6066], ["O", 0.0377, 0.3732, 0.8943], ["O", 0.8775, 0.7717, 0.4092], ["Al", 0.5734, 0.5397, 0.8341], ["Al", 0.772, 0.5828, 0.7522], ["O", 0.4924, 0.4471, 0.3074], ["O", 0.5168, 0.644, 0.8611], ["O", 0.1303, 0.728, 0.3663], ["Al", 0.5034, 0.0968, 0.4386], ["O", 0.5651, 0.816, 0.541], ["O", 0.3194, 0.6062, 0.3178], ["Al", 0.3536, 0.5224, 0.76], ["O", 0.2334, 0.2283, 0.778], ["O", 0.8683, 0.2733, 0.4747], ["O", 0.8708, 0.4958, 0.3946], ["O", 0.9887, 0.1847, 0.8231], ["O", 0.2105, 0.5076, 0.7953], ["O", 0.965, 0.7426, 0.6498], ["O", 0.8057, 0.9538, 0.3562], ["O", 0.545, 0.7166, 0.4434], ["O", 0.5551, 0.2733, 0.4311], ["Al", 0.959, 0.8046, 0.4823], ["Al", 0.0653, 0.3702, 0.8276], ["O", 0.1754, 0.7587, 0.8153], ["Al", 0.7217, 0.427, 0.4332], ["O", 0.4765, 0.0122, 0.7245], ["O", 0.1121, 0.2963, 0.556], ["Al", 0.5961, 0.1272, 0.5619], ["O", 0.0332, 0.936, 0.8137], ["Al", 0.8589, 0.3865, 0.3389], ["Al", 0.4021, 0.5005, 0.6364], ["Al", 0.8498, 0.8386, 0.7878], ["O", 0.3927, 0.1786, 0.3222], ["Al", 0.6152, 0.7487, 0.7087], ["O", 0.4682, 0.4123, 0.5003], ["O", 0.7074, 0.5193, 0.685], ["Al", 0.9374, 0.6716, 0.3653], ["O", 0.5018, 0.3535, 0.85], ["Al", 0.46, 0.382, 0.4312], ["O", 0.5785, 0.0762, 0.3787], ["O", 0.6543, 0.4522, 0.225], ["Al", 0.8749, 0.122, 0.4763], ["O", 0.6708, 0.9239, 0.6897], ["Al", 0.0652, 0.1031, 0.7866], ["Al", 0.794, 0.0913, 0.8175], ["O", 0.1927, 0.2971, 0.3369], ["O", 0.8736, 0.2392, 0.3597], ["Al", 0.4054, 0.2702, 0.7861], ["Al", 0.5409, 0.8628, 0.4736], ["Al", 0.1629, 0.5879, 0.3408], ["Al", 0.8473, 0.062, 0.7017], ["Al", 0.4215, 0.792, 0.5858], ["O", 0.2633, 0.1661, 0.5248], ["O", 0.3251, 0.0516, 0.6359], ["Al", 0.2301, 0.0854, 0.464], ["O", 0.3848, 0.7705, 0.6555], ["Al", 0.2239, 0.8058, 0.4254], ["O", 0.8322, 0.1648, 0.7488], ["O", 0.4528, 0.2406, 0.7177], ["Al", 0.5406, 0.1588, 0.3201], ["Al", 0.7927, 0.301, 0.7646], ["Al", 0.9988, 0.1385, 0.5881], ["O", 0.3005, 0.4901, 0.6926], ["O", 0.9465, 0.0063, 0.7361], ["O", 0.7489, 0.4364, 0.501], ["O", 0.8667, 0.0391, 0.5378], ["O", 0.9107, 0.1632, 0.6426], ["O", 0.0914, 0.0028, 0.3518], ["O", 0.3599, 0.0757, 0.8044], ["O", 0.6413, 0.5261, 0.4199], ["Al", 0.2963, 0.3503, 0.5303], ["Al", 0.6326, 0.3461, 0.7015], ["Al", 0.3509, 0.4733, 0.3341], ["Al", 0.549, 0.7864, 0.8234], ["O", 0.718, 0.9912, 0.4437], ["O", 0.9541, 0.6558, 0.754], ["O", 0.1528, 0.4834, 0.3998], ["O", 0.2728, 0.4907, 0.5009], ["Al", 0.9967, 0.8756, 0.6062], ["O", 0.9562, 0.4243, 0.7937], ["O", 0.6843, 0.5469, 0.582], ["O", 0.0504, 0.9769, 0.4602], ["Al", 0.2412, 0.1625, 0.3507], ["H", 0.7326, 0.4592, 0.2056], ["H", 0.4496, 0.3413, 0.306], ["H", 0.8102, 0.9299, 0.3202], ["H", 0.5711, 0.066, 0.2389], ["H", 0.5221, 0.3069, 0.8775], ["H", 0.7195, 0.1059, 0.9101], ["H", 0.0522, 0.455, 0.9131], ["H", 0.8843, 0.2127, 0.9012]]}, "definitions": "The barrier for holes is the channel's valence edge less the insulator's, and that for electrons is the insulator's conduction edge less the channel's. By our own rule, the glass's valence edge passes over one filled level for every 20 anions, which in oxides usually puts it 0.2 to 0.7 eV under the highest, and with nitrogen can put it further. Its conduction edge passes over up to as many empty levels that are spread over fewer than ten atoms.", "run_times": ["r²SCAN and HSE06 on the channel in our DFT code, 2 runs (3 to 12 atoms): 8 to 30 s each on 16 vCPUs (AMD EPYC, Intel Xeon).", "melt, quench and vibrations of the glass with PET-MAD, 6 runs (125 atoms): 1,840 to 2,189 s each on 4 vCPUs (Intel Xeon).", "r²SCAN relaxation of the glass in our DFT code, 6 runs (125 atoms): 111 to 282 s each on 16 vCPUs (AMD EPYC, Intel Xeon).", "levels of the glass in our DFT code, once with HSE06 and twice with dielectric-dependent PBE0, 6 runs (125 atoms): 141 to 354 s each on 16 vCPUs (AMD EPYC, Intel Xeon).", "melt and quench of the film with PET-MAD, 16 runs (147 atoms): 1,291 to 2,036 s each on 4 vCPUs (AMD EPYC, Intel Xeon).", "relaxation of the sheet on the film with PET-MAD and D3, 16 runs (183 atoms): 588 to 956 s each on 4 vCPUs (AMD EPYC).", "r²SCAN+rVV10 relaxation of the stack in our DFT code, 16 runs (183 atoms): 47 to 216 s each on 16 vCPUs (AMD EPYC, Intel Xeon)."]}